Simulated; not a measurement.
{"formula": "Cr4Rh2Ir3", "space_group": "C2/m", "property": "Mössbauer parameters", "of": {"nucleus": "193Ir"}, "method": {"name": "r²SCAN", "program": "dft", "known_error": "These runs use the DFT code's usual PAW data, as the ground state did."}, "notes": ["The hyperfine field rests on the calculated magnetic order, leaves out its orbital and dipolar parts, which can be as large, and isn't given as a value. It has hardly been tested at this nucleus, and may be several times off.", "Spin–orbit coupling is left out, which can move the gradients at and beside Ir. In our tests it moved some heavy elements' by next to nothing, and Bi's in Bi₂Se₃ by over half.", "The gradients are those of the magnetic state, whose order, uneven filling of the orbitals or slight distortion can give a site a gradient or an asymmetry that the structure's symmetry forbids.", "The remaining notes are on the crystal's structure and ground state.", "r²SCAN puts the magnetic metals Cr, Fe and Co too low in energy beside many of their compounds, so one that has been made can seem unstable, most of all where that element is among its competing phases.", "r²SCAN can give a metal moments that are too large, or that the real one lacks, and can choose the wrong order.", "r²SCAN's large moments on Cr made several metals' volumes over 5% too large in our tests."], "structure": {"cell": {"a": 8.408, "b": 3.813, "c": 8.042, "beta": 107.57}, "sites": [["Cr", "4i", 0.0068, 0, 0.3307], ["Cr", "4i", 0.3348, 0, 0.109], ["Rh", "4i", 0.3295, 0, 0.7769], ["Ir", "2a", 0, 0, 0], ["Ir", "4i", 0.3372, 0, 0.4458]], "relaxed_in": "r²SCAN", "starting_structure": "a calculated one from the Alexandria database"}, "values": {"sites": {"Ir1": {"isomer_shift_mm_per_s": 1.27, "quadrupole_splitting_mm_per_s": 1.05, "Vzz_1e21_V_per_m2": 6.82, "asymmetry": 0.04, "Vzz_axis": "at 31° to its shortest bond (to Cr)", "contact_hyperfine_field_T": null}, "Ir2": {"isomer_shift_mm_per_s": 1.06, "quadrupole_splitting_mm_per_s": -0.94, "Vzz_1e21_V_per_m2": -6.04, "asymmetry": 0.29, "Vzz_axis": "at 25° to its shortest bond (to Ir)", "contact_hyperfine_field_T": null}}, "mean_isomer_shift_mm_per_s": 1.13}, "ground_state": {"method": "r²SCAN", "program": "dft", "energy_above_hull_meV_per_atom": 38, "magnetic_order": "antiferromagnetic"}, "notes_on_the_results": {"notes": ["The parameters are for atoms at rest. Velocities are for the γ ray of 73 keV. The splitting has the sign of eQVzz, for the ground level's tabulated quadrupole moment Q of +751 mb (Stone, IAEA, INDC(NDS)-0833, 2021). A site's number counts its element's sites in the structure's order.", "At Ir1 the calculation gives a contact hyperfine field of size 1.6 T.", "At Ir2 the calculation gives a contact hyperfine field of size 29.7 T.", "By Löwdin's projections in the DFT code, Ir1's d orbitals hold 7.95 electrons, and dxy + dx²−y² − (dxz + dyz)/2 − dz² is −0.01, with z along the axis of Vzz; Ir2's d orbitals hold 7.93 electrons, and dxy + dx²−y² − (dxz + dyz)/2 − dz² is +0.03, with z along the axis of Vzz. These counts move charge from anions to cations, so they compare only between sites with like neighbours, and to about 0.03 electron. A positive imbalance makes Vzz more positive, but uneven p orbitals, which aren't counted, often outweigh it.", "The isomer shift is against Ir metal, from the density at the nucleus by a straight line that is fitted to the measured shifts of 7 sites. So few sites make the known error itself unsure, and five of them are complex ions, which we calculated in salts of our own choice."]}, "run_times": {"this_property": ["r²SCAN single point with electric field gradients (18 atoms, 960 k-points, spin-polarised): 8.3 min on 16 vCPUs (Intel Xeon).", "r²SCAN single point with electric field gradients on a coarser k-mesh as a check (18 atoms, 400 k-points, spin-polarised): 87 s on 16 vCPUs (Intel Xeon).", "r²SCAN single point (18 atoms, 392 k-points, spin-polarised): 2.0 min on 16 vCPUs (AMD EPYC).", "Together these used 3.1 vCPU-hours."]}}